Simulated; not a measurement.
{"material": "P-6m2 ZrTe(10-10) on P6₃/mmc Mo₂GaC(0001)", "family": "joints between two conductors", "design": {"substrate": "Mo2GaC", "film": "ZrTe", "fit": 1}, "method": "One abrupt interface between two stoichiometric slabs in vacuum, at 0 K, with the film strained to the substrate. Indices are on the axes of each space group's standard setting. Each crystal was relaxed beforehand in r²SCAN+rVV10 in VASP. The learned potential PET-MAD ranked its faces and endings, and with D3 chose the arrangement, and but for magnetic metals and some other magnets set the film's thinning and inner displacements and each slab's far face, which DFT holds as they are. r²SCAN+rVV10 in our DFT code (PAW, 480 eV, dipole correction) relaxed up to 6 Å on each side of the interface, and the same atoms of each slab alone, for up to three pairs of endings. The values are those of the pair with the highest work of separation less the cost of its two cuts, which is the potential's less what the bare slabs gain in DFT.", "check_against_measurements": {"summary": "The works were compared with published values for 30 pairs. The 6 pairs of solid elements, whose values rest on estimated surface energies, were 0.27 J/m² off (root mean square), but the 24 of a metal on a carbide, nitride or boride, mostly measured as liquid drops and then raised by 28% (the median by which the solid metals' calculated surface energies exceed their liquids' measured surface tensions), were 1.3 J/m² too high on average, and their differences hardly beat predicting none (1.15 against 1.26 J/m²). The work functions of 41 faces, nearly all of elements, were 0.31 eV off, and 0.11 eV too low on average. Works between other compounds, and the distance, are unchecked. About a fifth of the library was added after this comparison: most of its magnets, ordered alloys and semimetals, every crystal of over 24 atoms, and those with Pr, Nd or a noble gas.", "properties": {"work of separation": {"bar": "missed, with an error in a change of 1.18 J/m², against a bar of 0.45 and 1.44 for predicting no change", "least_change_taken_as_resolved": "1.45 J/m²"}, "contact potential": {"bar": "missed, with an error in a change of 0.41 eV, against a bar of 0.30 and 0.82 for predicting no change", "least_change_taken_as_resolved": "0.45 eV"}}}, "warnings": ["Nothing tests how far the two crystals would react in time, or whether this interface could be grown. Other faces, endings or oxygen contents can give very different values."], "substrate": {"formula": "Mo2GaC", "space_group": "P6_3/mmc", "lattice_lengths_A": [3.046, 3.046, 13.104], "face": "(0001)", "cells_in_the_ending": 1, "outer_planes_before_relaxing": "Mo, C at 1.2 Å, Mo at 2.3 Å", "on_the_relaxed_bare_face": "each element's outermost atom lies at a depth of 0.0 Å for Mo, 1.1 Å for C and 4.4 Å for Ga", "bare_work_function_eV": 4.74}, "film": {"formula": "ZrTe", "space_group": "P-6m2", "lattice_lengths_A": [3.785, 3.785, 3.873], "face": "(10-10)", "cells_in_the_ending": 1, "outer_planes_before_relaxing": "Te, Zr at 1.1 Å", "on_the_relaxed_bare_face": "each element's outermost atom lies at a depth of 0.0 Å for Te and 1.2 Å for Zr", "note": "The lattice lengths are the unstrained crystal's, and the bare levels the strained film's.", "bare_work_function_eV": 4.57}, "fit": "5 cells of ZrTe(10-10) on 9 of Mo₂GaC(0001), with [1-21-3] along [1-100], in 72.3 Å² and 112 atoms; the film is strained by +1.6% and −2.9% in the plane and +1.0% along its normal", "values": {"work_of_separation_J_per_m2": 2.28, "shortest_distance_across_A": 2.69, "contact_potential_eV": -0.17}, "standard_errors": {}, "definitions": {"work_of_separation_J_per_m2": "The energy to part the interface into two relaxed slabs, with the film still strained.", "shortest_distance_across_A": "The shortest distance between an atom of the substrate and one of the film.", "contact_potential_eV": "The film's work function less the substrate's, on the bare faces that join."}, "search": ["the learned potential PET-MAD, with D3's dispersion, relaxed 32 placings of 2 pairs of endings, and has a work of separation of 2.72 J/m² for this one", "Mo₂GaC ends, before relaxing and in one cell of its face, in Mo, C at 1.2 Å, Mo at 2.3 Å", "ZrTe ends, before relaxing and in one cell of its face, in Te, Zr at 1.1 Å"], "other_endings": [], "bonding": "shortest distance across 2.69 Å (Te–Mo, the film's atom first); contacts within 1.17 times their covalent radii and 0.7 Å of both atoms' shortest: Te–Mo 18.0 per nm² at 2.69–3.17 Å", "structure": {"cell_A": [[0.0, 5.276, 0.0], [-13.708, -2.638, 0.0], [0.0, 0.0, 38.4]], "symbols": "Ga Mo C Mo Ga Mo C Mo Ga Mo C Mo Ga Mo C Mo Ga Mo C Mo Ga Mo C Mo Ga Mo C Mo Ga Mo C Mo Ga Mo C Mo Ga Mo C Mo Ga Mo C Mo Ga Mo C Mo Ga Mo C Mo Ga Mo C Mo Ga Mo C Mo Ga Mo C Mo Ga Mo C Mo Ga Mo C Mo Zr Te Zr Te Zr Te Zr Te Zr Te Zr Te Zr Te Zr Te Zr Te Zr Te Zr Te Zr Te Zr Te Zr Te Zr Te Zr Te Zr Te Zr Te Zr Te Zr Te", "substrate_atoms": 72, "positions_from_the_learned_potential_A": [[-12.18, 1.76, 7.27], [-10.66, 0.89, 9.35], [-12.18, 0.0, 10.52], [-12.18, 1.76, 11.7], [-10.66, 0.88, 13.79], [-12.18, 1.73, 15.88], [-12.19, -0.0, 17.07], [-10.67, 0.86, 18.23], [-9.14, 1.76, 7.27], [-7.61, 0.89, 9.35], [-9.14, 0.0, 10.52], [-9.14, 1.76, 11.7], [-7.62, 0.88, 13.79], [-9.14, 1.75, 15.9], [-9.13, 0.03, 17.1], [-7.59, 0.9, 18.19], [-10.66, -0.88, 7.27], [-9.14, -1.75, 9.35], [-10.66, 2.64, 10.52], [-10.66, -0.87, 11.7], [-9.14, -1.76, 13.79], [-10.65, -0.87, 15.9], [-10.66, 2.62, 17.08], [-9.16, -1.73, 18.19], [-6.09, 1.76, 7.27], [-4.57, 0.89, 9.35], [-6.09, 0.0, 10.52], [-6.09, 1.76, 11.7], [-4.57, 0.88, 13.79], [-6.1, 1.77, 15.9], [-6.1, -0.01, 17.07], [-4.55, 0.84, 18.15], [-7.61, -0.88, 7.27], [-6.09, 3.52, 9.35], [-7.62, 2.64, 10.52], [-7.61, -0.87, 11.7], [-6.09, 3.52, 13.79], [-7.61, -0.88, 15.89], [-7.63, 2.67, 17.1], [-6.08, 3.51, 18.22], [-3.04, 1.76, 7.27], [-1.52, 0.89, 9.35], [-3.05, 0.0, 10.52], [-3.04, 1.76, 11.7], [-1.52, 0.88, 13.79], [-3.04, 1.77, 15.88], [-3.04, -0.02, 17.06], [-1.52, 0.9, 18.13], [-4.57, -0.88, 7.27], [-3.04, 3.52, 9.35], [-4.57, 2.64, 10.52], [-4.57, -0.87, 11.7], [-3.05, 3.52, 13.79], [-4.57, 4.37, 15.88], [-4.56, 2.64, 17.08], [-3.05, 3.52, 18.26], [-13.7, -0.88, 7.27], [-12.18, -1.75, 9.35], [-0.0, 0.0, 10.52], [-13.71, -0.87, 11.7], [-12.18, -1.76, 13.79], [-0.01, 1.77, 15.88], [-0.01, 5.26, 17.05], [-12.2, -1.79, 18.14], [-1.52, 4.4, 7.27], [-13.71, 0.89, 9.35], [-1.52, 2.64, 10.52], [-1.52, 4.4, 11.7], [0.0, 3.52, 13.79], [-1.52, 4.37, 15.87], [-1.53, 2.68, 17.1], [-13.7, 0.88, 18.25], [-0.14, 0.86, 31.13], [-0.13, 3.5, 30.3], [-12.47, 2.18, 28.08], [-12.47, -0.46, 26.95], [-0.14, 0.86, 24.75], [-0.14, 3.5, 23.65], [-12.47, 2.21, 21.46], [-12.46, -0.44, 20.45], [-5.62, 0.86, 31.13], [-5.62, 3.5, 30.3], [-4.25, -0.46, 28.08], [-4.25, 2.18, 26.95], [-5.63, 0.88, 24.76], [-5.61, 3.52, 23.67], [-4.25, -0.44, 21.45], [-4.27, 2.19, 20.46], [-2.88, 3.5, 31.13], [-2.88, 0.86, 30.3], [-1.51, 2.18, 28.08], [-1.51, 4.82, 26.95], [-2.87, 3.5, 24.76], [-2.88, 0.86, 23.66], [-1.51, 2.16, 21.44], [-1.51, 4.81, 20.43], [-11.1, 0.86, 31.13], [-11.1, -1.77, 30.3], [-9.73, -0.46, 28.08], [-9.73, 2.18, 26.95], [-11.12, 0.87, 24.76], [-11.11, -1.77, 23.67], [-9.74, -0.46, 21.48], [-9.71, 2.18, 20.47], [-8.36, 3.5, 31.13], [-8.36, 0.86, 30.3], [-6.99, 2.18, 28.08], [-6.99, -0.46, 26.95], [-8.35, 3.49, 24.76], [-8.37, 0.85, 23.68], [-6.99, 2.17, 21.5], [-7.02, -0.46, 20.48]], "relaxed_positions_A": [[-12.18, 1.76, 7.27], [-10.66, 0.89, 9.35], [-12.18, 0.0, 10.52], [-12.18, 1.76, 11.7], [-10.66, 0.88, 13.79], [-12.18, 1.75, 15.86], [-12.18, 0.03, 17.08], [-10.64, 0.88, 18.25], [-9.14, 1.76, 7.27], [-7.61, 0.89, 9.35], [-9.14, 0.0, 10.52], [-9.14, 1.76, 11.7], [-7.62, 0.88, 13.79], [-9.15, 1.76, 15.87], [-9.15, 0.01, 17.07], [-7.62, 0.87, 18.19], [-10.66, -0.88, 7.27], [-9.14, -1.75, 9.35], [-10.66, 2.64, 10.52], [-10.66, -0.87, 11.7], [-9.14, -1.76, 13.79], [-10.66, -0.86, 15.89], [-10.66, 2.63, 17.07], [-9.13, -1.77, 18.18], [-6.09, 1.76, 7.27], [-4.57, 0.89, 9.35], [-6.09, 0.0, 10.52], [-6.09, 1.76, 11.7], [-4.57, 0.88, 13.79], [-6.09, 1.77, 15.89], [-6.09, -0.01, 17.07], [-4.55, 0.87, 18.14], [-7.61, -0.88, 7.27], [-6.09, 3.52, 9.35], [-7.62, 2.64, 10.52], [-7.61, -0.87, 11.7], [-6.09, 3.52, 13.79], [-7.6, -0.88, 15.88], [-7.6, 2.64, 17.07], [-6.11, 3.52, 18.23], [-3.04, 1.76, 7.27], [-1.52, 0.89, 9.35], [-3.05, 0.0, 10.52], [-3.04, 1.76, 11.7], [-1.52, 0.88, 13.79], [-3.05, 1.79, 15.89], [-3.04, -0.02, 17.04], [-1.52, 0.88, 18.12], [-4.57, -0.88, 7.27], [-3.04, 3.52, 9.35], [-4.57, 2.64, 10.52], [-4.57, -0.87, 11.7], [-3.05, 3.52, 13.79], [-4.56, 4.39, 15.86], [-4.56, 2.67, 17.09], [-3.03, 3.53, 18.25], [-13.7, -0.88, 7.27], [-12.18, -1.75, 9.35], [-0.0, 0.0, 10.52], [-13.71, -0.87, 11.7], [-12.18, -1.76, 13.79], [0.01, 1.79, 15.89], [0.0, 5.26, 17.03], [-12.2, -1.77, 18.14], [-1.52, 4.4, 7.27], [-13.71, 0.89, 9.35], [-1.52, 2.64, 10.52], [-1.52, 4.4, 11.7], [0.0, 3.52, 13.79], [-1.52, 4.38, 15.85], [-1.52, 2.67, 17.08], [-13.72, 0.89, 18.24], [-0.13, 0.96, 31.26], [-0.13, 3.59, 30.42], [-12.47, 2.27, 28.2], [-12.47, -0.37, 27.07], [-0.14, 0.95, 24.87], [-0.13, 3.59, 23.75], [-12.47, 2.28, 21.55], [-12.46, -0.37, 20.48], [-5.62, 0.96, 31.26], [-5.62, 3.59, 30.42], [-4.25, -0.37, 28.2], [-4.25, 2.27, 27.07], [-5.62, 0.96, 24.87], [-5.61, 3.6, 23.77], [-4.23, -0.37, 21.54], [-4.28, 2.25, 20.49], [-2.88, 3.59, 31.26], [-2.87, 0.95, 30.42], [-1.5, 2.27, 28.2], [-1.51, 4.91, 27.07], [-2.87, 3.59, 24.86], [-2.88, 0.95, 23.76], [-1.51, 2.27, 21.54], [-1.5, 4.93, 20.51], [-11.1, 0.96, 31.26], [-11.1, -1.68, 30.42], [-9.73, -0.37, 28.2], [-9.73, 2.27, 27.07], [-11.11, 0.96, 24.87], [-11.1, -1.68, 23.77], [-9.73, -0.36, 21.56], [-9.72, 2.29, 20.54], [-8.36, 3.59, 31.26], [-8.36, 0.95, 30.42], [-6.99, 2.27, 28.2], [-6.99, -0.37, 27.07], [-8.35, 3.58, 24.87], [-8.36, 0.94, 23.78], [-7.0, 2.27, 21.59], [-6.99, -0.36, 20.54]], "largest_force_eV_per_A": 0.075}, "run_times": ["structure search with the learned potential PET-MAD and D3 (112 atoms): 165 s on 16 vCPUs (AMD EPYC).", "r²SCAN+rVV10 relaxation of a slab in our DFT code, 2 runs (72 to 112 atoms): 107 to 632 s each on 16 vCPUs (AMD EPYC).", "r²SCAN+rVV10 single point of a slab in our DFT code, 2 runs (72 to 112 atoms): 38 to 207 s each on 16 vCPUs (AMD EPYC, Intel Xeon).", "r²SCAN+rVV10 relaxation of a slab in our DFT code (40 atoms): 251 s on 16 vCPUs (AMD EPYC).", "r²SCAN+rVV10 single point of a slab in our DFT code (40 atoms): 147 s on 16 vCPUs (AMD EPYC)."]}